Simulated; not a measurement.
{"step": "Ru(tmm)* + O* → Ru* + CH2C(CH2)CH2O*", "abbreviations": {"tmm": "trimethylenemethane, C4H6"}, "face": "Ru(10-15)", "about": "Part of a network of reactions for the thermal atomic layer deposition of Ru on itself. The slab was cut from the crystal at rev-vdW-DF2's lattice (a = 2.711, c = 4.276 Å), and is 7.2 Å thick, with its lowest 50% of atoms held. It has narrow (0001) terraces, between steps of both close-packed sorts. In rev-vdW-DF2's tests of this slab with Cl, CO and an adatom, a finer k-mesh than the energies' moved an energy of adsorption by up to 0.01 eV (0.6%), a wider cell (where the site was the same) by 0.01 eV (0.6%), and more held layers by 0.13 eV (7.0%), where the percentages are of those energies' mean size.", "method": "Plane-wave PAW DFT in our DFT code. rev-vdW-DF2 made the structures and vibrations, from starts that learned potentials proposed, and r²SCAN+rVV10, optB88-vdW and RPBE are single points on those structures. optB88-vdW is close kin to rev-vdW-DF2, so their agreement shows little, and RPBE has no dispersion, so it binds large fragments too weakly. A star marks what is adsorbed. Each fragment is alone in its cell on a clean face, where a film that grows is crowded and rough. Energies are electronic, with no zero-point energy unless they say so. The slab is Ru80, with its lowest 40 atoms held, in a cell of 1.35 nm² by 25 Å, with a dipole correction. Its k-mesh is 2×2 shifted for structures and 3×3 for energies, which are extrapolated from a Gaussian smearing of 0.2 eV. Each energy had a search for lower electronic states. rev-vdW-DF2's also tested for a magnet, and the other methods have spin only where it found one. Wavenumbers are with the slab held still, so by the reduced mass the stretch of a bond to one of its atoms is too low, by up to about half where that atom is much the lighter. Reactants and products are each at their lowest found, and apart, from runs that aren't among those timed here. Atoms count as bonded within 1.22 times the sum of their covalent radii plus 0.1 Å, and hollows of different stacking aren't told apart.", "search": "The learned potential PET-MAD began 32 scans, and refined the lowest, which it also tried at 24 other places. Another learned potential climbed from 32 copies of the lowest tops. DFT tried 2 of the lowest paths, and a lower one may exist. Moves between sites and conformers are taken to be faster than the step. One calculator jumped between all these structures, which is the likely cause of any warning on its trajectory's energy.", "known_errors": ["Against 15 barriers of small molecules on Ru, Rh, Ir and NiAl, derived from measurements (three are those of functionals that match molecular beams, one of them RPBE), the mean absolute error was 0.41 eV (46% of the mean size) in rev-vdW-DF2, 0.50 (55%) in r²SCAN+rVV10, 0.35 (39%) in optB88-vdW and 0.16 (18%) in RPBE. On average rev-vdW-DF2 put the 7 from the gas 0.56 eV (77%) too low, the 5 splittings on the surface 0.29 eV (31%) too low and the 3 recombinations 0.28 eV (22%) too high. In rev-vdW-DF2, 29 differences between them of over 0.2 eV (0.87 on average) were 58% off, and 86% had the right sign. So rev-vdW-DF2 missed our pass mark (0.2 eV and 25%, with differences under 50% off and 85% right in sign). RPBE met it. Trends between faces are barely tested. No measured case had a halogen, a precursor or a large ligand, or was on Mo or a silicide.", "In all 26 whole reactions that were checked against tabulated enthalpies (of metal halides, carbonyls and RuO₄), all four methods put the way from the gaseous precursor to the film too far uphill, by a mean 1.6 to 1.9 eV a molecule (47% to 57% of the mean size). Their spread doesn't show this error, and how it's shared among the steps is unknown.", "A random 162 steps were searched again on PET-MAD alone, about three times as hard and from another seed. In rev-vdW-DF2 its top was over 0.1 eV lower (about 14% of a typical barrier) in 24, and that much higher in 11. Only 10 of the lower ones were converged saddles that lead to the products, and those were at most 0.5 eV lower.", "As a test of the program alone, VASP made r²SCAN+rVV10 single points on the same structures for 1099 steps of smaller fragments without spin. Its barriers differed from our DFT code's by a mean 0.004 eV (0.6% of their mean size), and by at most 0.03."], "outcome": "On the lowest proposed path DFT couldn't converge this step's saddle, so the barrier is only an estimate, which may be too high or too low. The top is no stationary point: DFT relaxed it with its reacting coordinates held where PET-MAD's path was highest, and with springs on any other bond within the adsorbate that was about to part. ", "reaction_energy_eV": {"rev-vdW-DF2": 1.14, "r²SCAN+rVV10": 1.21, "optB88-vdW": 1.14, "RPBE": 1.14, "range": "0.07 eV, 6% of their mean size (0.07 eV without RPBE)", "signs": "agree"}, "in_rev-vdW-DF2": {"apart": {"Ru(tmm)*": "Ru to 5 Ru; C to 1 Ru (×3)", "O*": "O to 2 Ru", "Ru*": "Ru to 5 Ru", "CH2C(CH2)CH2O*": "C to 2 Ru; C to 1 Ru (×2); O to 1 Ru"}, "at_the_top": {"bonds_to_the_slab_Å": {"Ru1–Ru(s)": [2.5, 2.51, 2.53, 2.54, 2.7], "C5–Ru(s)": [2.27], "C6–Ru(s)": [2.2, 2.31], "H8–Ru(s)": [1.99], "C9–Ru(s)": [2.17], "O12–Ru(s)": [1.87, 2.1]}, "own_bonds_Å": {"C2–C5": 1.43, "C5–C6": 1.46, "C6–H8": 1.15, "C5–C9": 1.48}, "bader_charge_e": -1.04, "bader_charges_e": {"Ru1": -0.06, "C2": 0.1, "C5": -0.07, "C6": -0.26, "C9": -0.16, "O12": -0.81}, "work_function_eV": {"clean": 4.87, "with_it": 4.38}, "d_band_centre_of_the_bonded_atoms_when_clean_eV": -1.43, "largest_move_of_a_slab_atom_Å": 0.15, "wavenumbers_cm-1": "468i 110 121 125 129 155 186 193 299 319 354 422 448 462 552 578 672 795 823 934 947 970 986 1015 1041 1260 1285 1349 1378 1427 2443 2797 2956 3034 3039 3130"}}, "run_times": ["a search for a fragment's poses with the learned potential PET-MAD (91 atoms): 1,104 s on 16 vCPUs (Intel Xeon).", "a search for a step's saddles with the learned potential PET-MAD (92 atoms): 2,415 s on 16 vCPUs (AMD EPYC).", "rev-vdW-DF2 search for a saddle and its ends in our DFT code, with the learned potential PET-MAD choosing the steps, 2 runs (92 atoms): 1,457 to 9,021 s each on 16 vCPUs (AMD EPYC).", "rev-vdW-DF2 relaxation of a slab in our DFT code (80 atoms): 45 s on 16 vCPUs (AMD EPYC).", "rev-vdW-DF2 single point on a slab in our DFT code, with a search for lower electronic states, 3 runs (80 to 92 atoms): 31 to 1,107 s each on 16 vCPUs (AMD EPYC).", "r²SCAN+rVV10 single point on a slab in our DFT code, with a search for lower electronic states, 2 runs (80 to 92 atoms): 170 to 258 s each on 16 vCPUs (AMD EPYC).", "optB88-vdW single point on a slab in our DFT code, with a search for lower electronic states, 2 runs (80 to 92 atoms): 45 to 116 s each on 16 vCPUs (AMD EPYC, Intel Xeon).", "RPBE single point on a slab in our DFT code, with a search for lower electronic states, 2 runs (80 to 92 atoms): 39 to 88 s each on 16 vCPUs (AMD EPYC, Intel Xeon).", "searches for saddles and their ends with a learned potential, and not DFT (92 atoms): 21 s on one shared H100.", "rev-vdW-DF2 force constants of an adsorbate by finite differences in our DFT code, 2 runs (92 atoms): 939 to 4,812 s each on 16 vCPUs (AMD EPYC, Intel Xeon)."]}